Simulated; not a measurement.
{"formula": "K3Nb3O6(BO3)2", "space_group": "P-62m", "property": "orbital make-up of the electronic states", "method": {"name": "r²SCAN, with Löwdin's projections of the states", "program": "our DFT code", "known_error": "In our tests on 61 crystals, our DFT code and VASP agreed within 0.05 eV on a centre and 1 point on a share nine times in ten, but another choice of orbitals often changes a share by 10 to 60% of itself, and typically moves a centre by 0.1 eV, or by 0.3 for an early metal's d and 0.7 for a metal's p."}, "notes": ["Our DFT code projects the states on free atoms' orbitals, made orthogonal by Löwdin's method, and our own script averages over energy, so counts and shares are approximate.", "A shell's centre is the mean energy of the middle 80% of its filled states, over all its element's atoms, and its marks are the means around their 10% and 90% points. Its count includes its share of the bonds, so a formally empty shell has one too.", "What a shell has below the lowest energy that is counted, as in the 2s bands of N, O and F, is left out, so its count can be short.", "Energies are from the valence-band top, and states are counted down to −12 eV, or −17 for K 3p. A shell may have gaps between its marks, so its centre is a mean and needn't be a level. Weight in a distant band can pull a mark far out, and the centre too.", "The shares of the highest filled and the lowest empty state are means over any states that are degenerate with them. Those within 0.3 eV can differ, since a flatter band nearby can outweigh that state.", "The rest of the states lies in shells that aren't named, such as most elements' outer s, or in no orbital, as between the atoms. Most metals' empty p shells aren't projected on, so their neighbours' counts and shares take in part of that weight.", "The remaining notes are on the crystal's structure and ground state.", "A measured crystal that otherwise matches it is reported with a distortion to a lower symmetry, which the calculated one lacks.", "The gap in r²SCAN is typically 20 to 30% too narrow, by our tests."], "values": {"filled_shells": {"K 3p": {"electrons_per_atom": 6.0, "centre_eV": -11.38, "lower_mark_eV": -11.5, "upper_mark_eV": -11.3}, "Nb 4d": {"electrons_per_atom": 2.5, "centre_eV": -3.66, "lower_mark_eV": -6.0, "upper_mark_eV": -1.8}, "B 2p": {"electrons_per_atom": 1.1, "centre_eV": -4.33, "lower_mark_eV": -5.7, "upper_mark_eV": -2.3}, "O 2p": {"electrons_per_atom": 4.9, "centre_eV": -2.36, "lower_mark_eV": -5.5, "upper_mark_eV": -0.4}}, "shares_within_0.3_eV_of_the_valence_band_top_percent": {"O 2p": 97, "Nb 4d": 1, "the rest": 1}, "shares_within_0.3_eV_of_the_conduction_band_bottom_percent": {"Nb 4d": 89, "O 2p": 6, "B 2p": 4, "the rest": 1}, "shares_of_the_highest_filled_state_percent": {"O 2p": 99, "the rest": 1}, "shares_of_the_lowest_empty_state_percent": {"Nb 4d": 93, "B 2p": 5, "O 2p": 1}}, "structure": {"cell": {"a": 8.826, "c": 3.9}, "sites": [["K", "3f", 0.4048, 0, 0], ["Nb", "3g", 0.7539, 0, 0.5], ["B", "2d", "1/3", "2/3", 0.5], ["O", "3f", 0.736, 0, 0], ["O", "3g", 0.1786, 0, 0.5], ["O", "6k", 0.1891, 0.6861, 0.5]], "relaxed_in": "r²SCAN", "starting_structure": "a calculated one from the Materials Project"}, "ground_state": {"method": "r²SCAN", "program": "our DFT code", "energy_above_hull_meV_per_atom": 0, "magnetic_order": "none"}, "notes_on_the_results": {"notes": ["The highest energy at which K 3p holds most of the states is −11.25 eV, and the next band begins 4.25 eV above that."]}, "run_times": {"this_property": ["Our DFT code, r²SCAN single point with density of states (20 atoms, 112 k-points, 896-point k-mesh for the density of states): 30 s on 16 vCPUs (AMD EPYC)."]}}